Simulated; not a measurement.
{"formula": "Pt3Ag", "space_group": "Pm-3m", "property": "surface energy and work function", "of": {"face": "(1 1 0)", "termination": "half a plane of Pt, with PtAg at 1.40 Å beneath it as cut"}, "method": {"name": "r²SCAN on a slab", "program": "dft", "known_error": "In our r²SCAN tests, work functions were 0.2 eV too low on average and up to 0.7 (37 faces of 16 crystals), and five elements' mean surface energies within 21% of measurement; compounds' are untested."}, "notes": ["The surface stress is rough: in our test on one face of a metal, it went from 0.8 to 1.9 N/m with the mesh and the thickness.", "The cut leaves half of one plane on each side, and a face that ends in a whole plane can have very different values.", "The cut breaks 26.9 Pt–Ag (2.81 Å) and 26.9 Pt–Pt (2.81 Å) bonds per nm², for the two new faces together.", "The slab is bare and stoichiometric. A learned potential (PET-OMat) chose its cut and starting positions, from which r²SCAN relaxed it. A reconstruction may have been missed, and no other thickness was tried.", "The values leave out spin–orbit coupling.", "The remaining notes are on the crystal's structure and ground state.", "A real form can lie above another if it is made at high pressure or temperature. DFT can also misrank two forms, as r²SCAN puts rutile above anatase, and hcp Co above bcc."], "caution": "The crystal's structure or ground state is in some doubt; see the notes after the results.", "values": {"surface_energy_J_per_m2": 1.62, "work_function_eV": 5.12, "tensile_surface_stress_averaged_over_directions_N_per_m": 3.4, "outer_atoms_move_out_from_slab_middle_A": {"Pt": -0.29}}, "structure": {"cell": {"a": 3.968}, "sites": [["Pt", "3c", 0, 0.5, 0.5], ["Ag", "1a", 0, 0, 0]], "relaxed_in": "r²SCAN", "starting_structure": "a calculated one from the Materials Project", "slab": {"atoms": 48, "thickness_A": 16.8, "surface_cell": {"a": 5.61, "b": 7.94, "gamma": 90.0}}}, "ground_state": {"method": "r²SCAN", "program": "dft", "energy_above_hull_meV_per_atom": 44, "magnetic_order": "none"}, "notes_on_the_results": {"notes": ["Another cut of this face gives 1.8 J/m², as the mean of its two sides.", "The remaining notes are on the crystal's structure and ground state.", "Another structure of this formula, one from Alexandria in space group R-3m, lies 16 meV per atom below the crystal."]}, "run_times": {"this_property": ["The learned potential PET-OMat, first guess at the structure, which DFT may not use (4 atoms): 8 s on 4 vCPUs (AMD EPYC).", "The learned potential PET-OMat, screening and relaxations of candidate slabs, 3 runs (at most 112 atoms): from 27 s (1 face) to 97 s (8 faces) on 16 vCPUs, summing to 2.5 min.", "r²SCAN relaxation in a fixed cell (28 atoms, 49 k-points, cell with vacuum, 4 steps): 8 s on one H100 GPU.", "r²SCAN relaxation in a fixed cell, 3 runs (cell with vacuum, 4 steps): from 58 s (16 atoms, 100 k-points) to 5.3 min (48 atoms, 35 k-points) on 16 vCPUs (AMD EPYC), summing to 9.4 min.", "r²SCAN single point, 6 runs: from 13 s (4 atoms, 3,332 k-points) to 2.6 min (8 atoms, 1,680 k-points) on 4 vCPUs, summing to 7.2 min.", "r²SCAN single point, 2 runs (cell with vacuum): 1.7 min (24 atoms, 140 k-points) and 2.7 min (48 atoms, 70 k-points) on 16 vCPUs.", "Together these used 4.8 vCPU-hours and 8 s of an H100.", "These runs were for 4 cuts of its faces together."]}}